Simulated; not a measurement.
{"formula": "Cu2MgO4", "space_group": "Fd-3m", "property": "effective masses", "method": {"name": "r²SCAN without spin–orbit coupling or phonons, as the bare bands' conductivity masses, averaged over each edge's carriers at 300 K", "program": "The DFT code and BoltzTraP2 26.3.1", "known_error": "We have no test on magnets or on bands as narrow as its holes', whose masses depend strongly on the functional, and whose real carriers often hop as small polarons."}, "notes": ["The distance to the next band is the least at one k-point, among the states within 0.1 eV of the edge.", "A density-of-states mass is that of one band with both spins which would hold as many carriers.", "The moments are held in their order, which a real crystal may have lost at 300 K. Another order, even of nearly the same energy, can halve or double a heavy mass.", "Coordinates of k are in the reciprocal axes of the conventional cell.", "The remaining notes are on the crystal's structure and ground state.", "r²SCAN can choose the wrong magnetic order, or give one to a crystal that really has none."], "caution": "Some of these results are doubtful; see the notes after them.", "structure": {"origin_choice": 2, "cell": {"a": 8.295}, "sites": [["Cu", "16c", 0, 0, 0], ["Mg", "8b", 0.375, 0.375, 0.375], ["O", "32e", 0.2386, 0.2386, 0.2386]], "relaxed_in": "r²SCAN", "starting_structure": "a calculated one from the Materials Project"}, "values": {"electron_mass_mₑ": 0.7, "electron_density_of_states_mass_mₑ": 1.3, "effective_density_of_conduction_states_at_300_K_per_cm3": 3.9e+19, "conduction_bottom_at": "near k = (0.93, 0, 0)", "distance_to_the_next_conduction_band_of_its_spin_eV": 0.0, "distance_to_the_conduction_bottom_of_the_other_spin_eV": 4.08, "hole_mass_mₑ": 3.8, "hole_density_of_states_mass_mₑ": 7.8, "effective_density_of_valence_states_at_300_K_per_cm3": 5.5e+20, "valence_top_at": "Γ", "distance_to_the_next_valence_band_of_its_spin_eV": 0.0, "distance_to_the_valence_top_of_the_other_spin_eV": 0.6}, "ground_state": {"method": "r²SCAN", "program": "dft", "energy_above_hull_meV_per_atom": 24, "magnetic_order": "ferromagnetic"}, "notes_on_the_results": {"notes": ["Five bands of one spin meet at the valence top, to within 5 meV.", "HSE06 puts the valence top in the other spin, so the holes' masses may differ from these.", "The gap of these bands, 0.60 eV, is well under HSE06's, 2.09, but HSE06 can overstate the gaps of such compounds, so either may be the nearer.", "The remaining notes are on the crystal's structure and ground state.", "The crystal's relaxation began in space group C2/m with 14 atoms in the primitive cell, and ended within 0.03 Å of the higher symmetry of space group Fd-3m.", "Another structure of this formula, one from the Materials Project in space group I4_1/a, lies 12 meV per atom below the crystal.", "Without a U, the gap in r²SCAN of a compound with moments on an open d shell can be several times too narrow."]}, "run_times": {"this_property": ["r²SCAN single point with band energies, 6 runs (14 atoms, 8×8×8 k-mesh, spin-polarised): from 11 s (bands at 164 k-points) to 38 s (bands at 320 k-points) on 16 vCPUs, summing to 2.6 min.", "BoltzTraP2, band interpolation and Boltzmann transport (14 atoms, 9 bands, 650 irreducible k-points): 19 s on 4 vCPUs (AMD EPYC).", "Together these used 42 vCPU-minutes."]}}